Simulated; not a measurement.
{"formula": "C16H8Ag2F6N2O4", "space_group": "C2/c", "property": "relaxed structure and formation energy", "method": {"name": "r²SCAN+rVV10", "program": "dft", "known_error": "On molecular and organic crystals with hydrogen in our tests, none with a Hubbard U, it put 14 formation energies 0.1 eV per atom below their measured enthalpies, and made volumes 5% too small, on average. Its competing phases and elements may have used any of our builds. Put on one zero, their energies agreed within 0.13 meV per atom in nine of ten, but about one magnetic run in fifty ended in another state."}, "notes": ["The hull is built from a list of measured and predicted phases of these elements, in the same method. Most of those were relaxed by a learned potential and then loosely by DFT, which in a few left the potential's cell as it was.", "In our tests the cohesive energies of 22 transition metals missed by 0.4 eV per atom on average, and a compound carries its elements' errors in proportion.", "The formation energy leaves out zero-point energy, which matters with so much hydrogen.", "An organic compound can lie far above the hull and still keep, since its bonds change only over high barriers.", "The groups are judged by their atoms' distances, and leave out bonds to metals.", "A label such as C1 counts that element's sites, in the structure's order.", "The formation energy is relative to fcc Ag, graphite, O₂ molecules, N₂ molecules, H₂ molecules and F₂ molecules.", "Our list of phases has no other structure of this formula, so none was compared.", "r²SCAN+rVV10 puts Cu's and Ag's filled d levels too high, so such a compound's gap is typically 0.6 to 1.1 eV too narrow, and can close."], "values": {"formation_energy_eV_per_atom": -0.537, "energy_above_hull_meV_per_atom": 271, "cohesive_energy_eV_per_atom": 5.13, "band_gap_eV": 1.43, "gap_is_direct": true, "least_direct_gap_eV": 1.43, "density_g_per_cm3": 2.53, "volume_Å3_per_atom": 10.73, "magnetic_order": "none", "covalent_groups_of_non_metals_per_formula_unit": {"C12H8N2": 1, "C2F3O2": 2}, "dimensions_of_bonding": 2, "is_polar": false, "nearest_neighbours_Å": {"C–H": 1.08, "C–O": 1.24, "C–F": 1.33, "C–N": 1.34, "Ag–N": 2.22}, "neighbours": {"Ag": "1 N at 2.22 Å and 3 O (1 at 2.23, 1 at 2.40 and 1 at 2.59 Å) [AgNO₃, with angles of 87 to 145°]", "C1 and C4": "1 N at 1.34 to 1.35 Å and 2 C at 1.41 to 1.44 Å", "C2, C3, C5 and C6": "1 H at 1.08 to 1.09 Å and 2 C at 1.37 to 1.42 Å (C–C–C 120 to 121°)", "C7": "3 F (1 at 1.33 and 2 at 1.35 Å) and 1 C at 1.55 Å", "C8": "2 O at 1.24 and 1.26 Å (130° apart) and 1 C at 1.55 Å", "O1": "1 C at 1.24 Å and 1 Ag at 2.40 Å (C–O–Ag 138°)", "O2": "1 C at 1.26 Å and 2 Ag at 2.23 and 2.59 Å", "N": "2 C at 1.34 and 1.35 Å (118° apart) and 1 Ag at 2.22 Å", "H1, H2, H3 and H4": "1 C at 1.08 to 1.09 Å", "F1, F2 and F3": "1 C at 1.33 to 1.35 Å"}, "shortest_distances_of_other_pairs_Å": {"Ag–Ag": 3.98}, "lowest_mixture_of_other_formulas": [{"formula": "C", "share_of_atoms": 0.366}, {"formula": "NH4(HF)3F", "space_group": "R3c", "share_of_atoms": 0.361, "formation_energy_eV_per_atom": -1.365, "structure_is_from": "the Materials Project"}, {"formula": "CO2", "space_group": "Pa-3", "share_of_atoms": 0.158, "formation_energy_eV_per_atom": -1.384, "structure_is_from": "the Materials Project"}, {"formula": "Ag2F", "space_group": "P-3m1", "share_of_atoms": 0.079, "formation_energy_eV_per_atom": -0.858, "structure_is_from": "the Materials Project"}, {"formula": "N2", "space_group": "P4_2/mnm", "share_of_atoms": 0.023, "formation_energy_eV_per_atom": -0.047, "structure_is_from": "the Materials Project"}, {"formula": "CF4", "space_group": "C2/c", "share_of_atoms": 0.014, "formation_energy_eV_per_atom": -2.036, "structure_is_from": "the Materials Project"}], "energy_above_that_mixture_meV_per_atom": 271}, "structure": {"cell": {"a": 23.949, "b": 5.821, "c": 15.426, "beta": 130.68}, "sites": [["Ag", "8f", 0.1755, 0.2029, 0.1814], ["C", "8f", 0.0102, 0.3072, 0.0587], ["C", "8f", 0.0175, 0.1085, 0.1183], ["C", "8f", 0.0424, 0.0231, 0.3994], ["C", "8f", 0.0604, 0.4192, 0.5186], ["C", "8f", 0.1121, 0.1316, 0.4765], ["C", "8f", 0.1209, 0.3257, 0.5342], ["C", "8f", 0.151, 0.4096, 0.845], ["C", "8f", 0.1967, 0.2976, 0.8174], ["O", "8f", 0.1914, 0.0861, 0.8074], ["O", "8f", 0.2341, 0.4351, 0.8105], ["N", "8f", 0.0688, 0.3897, 0.0751], ["H", "8f", 0.0371, 0.1298, 0.8546], ["H", "8f", 0.0714, 0.0293, 0.1782], ["H", "8f", 0.1585, 0.0628, 0.488], ["H", "8f", 0.1738, 0.4119, 0.592], ["F", "8f", 0.0785, 0.3612, 0.7628], ["F", "8f", 0.1577, 0.3625, 0.3549], ["F", "8f", 0.1718, 0.3251, 0.9436]], "relaxed_in": "r²SCAN+rVV10", "before_relaxation": {"source": "a measured one from the Crystallography Open Database", "space_group": "C2/c", "cell": {"a": 24.235, "b": 5.808, "c": 16.177, "beta": 131.06}, "sites": [["Ag", "8f", 0.1783, 0.2078, 0.1892], ["C", "8f", 0.0097, 0.311, 0.0578], ["C", "8f", 0.0164, 0.114, 0.1165], ["C", "8f", 0.043, 0.0335, 0.4004], ["C", "8f", 0.0602, 0.4223, 0.5184], ["C", "8f", 0.1126, 0.1431, 0.4764], ["C", "8f", 0.1211, 0.3325, 0.5334], ["C", "8f", 0.1538, 0.4034, 0.8458], ["C", "8f", 0.1976, 0.2928, 0.817], ["O", "8f", 0.1911, 0.0817, 0.8056], ["O", "8f", 0.2338, 0.4298, 0.8093], ["N", "8f", 0.0686, 0.3895, 0.0746], ["H", "8f", 0.0381, 0.0978, 0.861], ["H", "8f", 0.0623, 0.0392, 0.1675], ["H", "8f", 0.1534, 0.0833, 0.4873], ["H", "8f", 0.1675, 0.4049, 0.5832], ["F", "8f", 0.0813, 0.366, 0.7648], ["F", "8f", 0.1623, 0.3706, 0.3592], ["F", "8f", 0.1723, 0.311, 0.9368]]}}, "measured": ["Measured at 93 K: a = 24.235 Å, b = 5.808 Å, c = 16.177 Å and β = 131.06° (Fukushima et al., CrystEngComm, 2017; COD 7228231). The relaxed volume is 5.0% smaller. In the measured cell, the relaxed fractional coordinates put every atom but H within 0.15 Å of its measured place, and every H within 0.21 Å. A measured place of H is often rough, above all where it was found with X-rays, which hardly see H and put it too near the atom that it is bonded to."], "notes_on_the_results": {"notes": ["DFT reaches this structure both by itself and after a learned potential has taken the relaxation's first steps. No distortion of lower symmetry was looked for, except any that an order of spins or orbitals brings, so the crystal may be unstable against one.", "Its volume ends 5% smaller than in the measured structure from which it began. The calculation leaves out thermal and zero-point expansion.", "Through its 3 O and 1 N, Ag shares corners with 2 Ag (Ag–O–Ag 111°). That count leaves out C and F.", "The strongest bonds, judged by their lengths, form layers, and the shortest contact between those is H–F at 2.44 Å. Between atoms other than H it is C–F at 2.98 Å.", "No moments survive from a start with parallel spins.", "The band gap is direct, at the zone-boundary point k = (0.5, 0.5, 0). Here k is in the reciprocal axes of the conventional cell."]}, "run_times": {"relaxation_and_ground_state": ["The learned potential PET-MAD, first guess at the structure, which DFT may not use (76 atoms): 29 s on 4 vCPUs (AMD EPYC).", "r²SCAN+rVV10 single point, 2 runs (76 atoms, 12 k-points, spin-polarised): 21 to 42 s each on 16 vCPUs.", "r²SCAN+rVV10 relaxation, 4 runs (76 atoms): from 27 s (54 k-points, 2 steps) to 48 s (12 k-points, 14 steps) on 16 vCPUs (AMD EPYC), summing to 2.2 min.", "r²SCAN+rVV10 single point with band energies, 2 runs (76 atoms, 12 k-points): 36 s (bands at 24 k-points) and 40 s (bands at 61 k-points) on 16 vCPUs.", "Together these used 75 vCPU-minutes."]}}